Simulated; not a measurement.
{"formula": "Na4Ni3Sb2O10", "space_group": "C2/m", "property": "electric field gradients and quadrupole couplings", "method": {"name": "r²SCAN+U (U = 2.4 eV on Ni)", "program": "our DFT code", "known_error": "In our tests on 74 crystals, none a known magnet or with a U, 83 quadrupole couplings lay typically 10% from the measured ones, but small ones can be far off, and in four salts with nearly degenerate d orbitals Fe's Mössbauer splittings were mostly 1.6 to 3 times too large."}, "notes": ["The gradients are for atoms at rest. Vzz is the tensor's principal value of largest size. A coupling is the size of eQVzz/h, for the isotope's tabulated quadrupole moment Q (Stone, IAEA, INDC(NDS)-0833, 2021). A site's number counts its element's sites in the structure's order.", "Spin–orbit coupling is left out, which can move the gradients at and beside Sb. In our tests it moved some heavy elements' by next to nothing, and Bi's in Bi₂Se₃ by over half.", "The gradients are those of the magnetic state, whose order, uneven filling of the orbitals or slight distortion can give a site a gradient or an asymmetry that the structure's symmetry forbids. Where it makes a site's atoms differ, the largest is given. An NQR line leaves out the hyperfine field of that order, which would split it.", "The remaining notes are on the crystal's structure and ground state.", "In our tests on oxides of divalent Mn or Ni, the gap in r²SCAN with a U was mostly too narrow, by up to 1.8 eV.", "r²SCAN+U can choose the wrong magnetic order, or give one to a crystal that really has none."], "caution": "Some of these results are doubtful; see the notes after them.", "values": {"sites": {"Na1": {"Vzz_1e21_V_per_m2": -0.76, "asymmetry": 0.53, "isotope": "23Na", "quadrupole_coupling_size_MHz": 1.92, "highest_NQR_line_MHz": 1.01}, "Na2": {"Vzz_1e21_V_per_m2": -1.25, "asymmetry": 0.2, "isotope": "23Na", "quadrupole_coupling_size_MHz": 3.14, "highest_NQR_line_MHz": 1.58}, "Ni1": {"Vzz_1e21_V_per_m2": 1.53, "asymmetry": 0.04, "isotope": "61Ni", "quadrupole_coupling_size_MHz": 5.99, "highest_NQR_line_MHz": 2.99}, "Ni2": {"Vzz_1e21_V_per_m2": 0.56, "asymmetry": 0.27, "isotope": "61Ni", "quadrupole_coupling_size_MHz": 2.18, "highest_NQR_line_MHz": 1.1}, "Sb": {"Vzz_1e21_V_per_m2": -10.4, "asymmetry": 0.21, "Vzz_axis": "towards a neighbouring O", "isotope": "121Sb", "quadrupole_coupling_size_MHz": 136, "highest_NQR_line_MHz": 40.5}, "O1": {"Vzz_1e21_V_per_m2": -6.2, "asymmetry": 0.79, "isotope": "17O", "quadrupole_coupling_size_MHz": 3.84, "highest_NQR_line_MHz": 1.05}, "O2": {"Vzz_1e21_V_per_m2": 6.42, "asymmetry": 0.17, "isotope": "17O", "quadrupole_coupling_size_MHz": 3.97, "highest_NQR_line_MHz": 1.19}, "O3": {"Vzz_1e21_V_per_m2": 7.71, "asymmetry": 0.29, "isotope": "17O", "quadrupole_coupling_size_MHz": 4.77, "highest_NQR_line_MHz": 1.41}}}, "structure": {"cell": {"a": 5.265, "b": 15.297, "c": 5.646, "beta": 107.07}, "sites": [["Na", "4g", 0, 0.0941, 0], ["Na", "4g", 0, 0.3001, 0], ["Ni", "2c", 0, 0, 0.5], ["Ni", "4h", 0, 0.1998, 0.5], ["Sb", "4h", 0, 0.3969, 0.5], ["O", "4i", 0.2807, 0, 0.3052], ["O", "8j", 0.228, 0.3054, 0.7089], ["O", "8j", 0.2427, 0.1017, 0.6936]], "relaxed_in": "r²SCAN+U (U = 2.4 eV on Ni)", "starting_structure": "a calculated one from the Materials Project"}, "ground_state": {"method": "r²SCAN+U", "program": "our DFT code", "energy_above_hull_meV_per_atom": 18, "magnetic_order": "antiferromagnetic"}, "notes_on_the_results": {"notes": ["By Löwdin's projections, Sb's p orbital along the axis of Vzz holds 0.62 electrons, and the two across it 0.61 each on average. These counts move charge from anions to cations, so they compare only between sites with like neighbours, and to about 0.03 electron. In our tests an imbalance of under 0.2 electron followed the gradient poorly.", "The gradient at Ni1 and Ni2 is less sure than the known error says. In our repeats of gradients over 0.3 × 10²¹ V/m² that passed our other checks, our DFT code's and VASP's sizes differed by over a quarter at 17 of 48 sites of Ni and 12 of 44 of Ir, against 4% of all others."]}, "run_times": {"this_property": ["Our DFT code, r²SCAN+U single point with electric field gradients (38 atoms, 120 k-points, spin-polarised): 3.3 min on 16 vCPUs (Intel Xeon).", "Our DFT code, r²SCAN+U single point (38 atoms, 120 k-points, spin-polarised): 3.1 min on 16 vCPUs (Intel Xeon).", "Together these used 1.7 vCPU-hours."]}}